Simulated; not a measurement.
{"formula": "ScZr4Ru5", "space_group": "P4/mmm", "property": "electric field gradients and quadrupole couplings", "method": {"name": "r²SCAN", "program": "dft", "known_error": "In our tests on 74 crystals, 83 quadrupole couplings of various elements lay typically 10% from the measured ones, and within 25% four times in five, though small ones can be far off."}, "notes": ["The gradients are for atoms at rest. Vzz is the tensor's principal value of largest size. A coupling is the size of eQVzz/h, for the isotope's tabulated quadrupole moment Q (Stone, IAEA, INDC(NDS)-0833, 2021). A site's number counts its element's sites in the structure's order."], "caution": "Some of these results are doubtful; see the notes after them.", "structure": {"cell": {"a": 3.25, "c": 16.244}, "sites": [["Sc", "1a", 0, 0, 0], ["Zr", "2g", 0, 0, 0.1961], ["Zr", "2g", 0, 0, 0.3989], ["Ru", "1d", 0.5, 0.5, 0.5], ["Ru", "2h", 0.5, 0.5, 0.1015], ["Ru", "2h", 0.5, 0.5, 0.3001]], "relaxed_in": "r²SCAN", "starting_structure": "a calculated one from the Open Quantum Materials Database"}, "values": {"sites": {"Sc": {"Vzz_1e21_V_per_m2": -0.09, "asymmetry": 0.0, "Vzz_axis": "along c", "isotope": "45Sc", "quadrupole_coupling_size_MHz": 0.468, "highest_NQR_line_MHz": 0.1}, "Zr1": {"Vzz_1e21_V_per_m2": 0.47, "asymmetry": 0.0, "isotope": "91Zr", "quadrupole_coupling_size_MHz": 2.01, "highest_NQR_line_MHz": 0.604}, "Zr2": {"Vzz_1e21_V_per_m2": null}, "Ru1": {"Vzz_1e21_V_per_m2": 0.09, "asymmetry": 0.0, "isotope": "101Ru", "quadrupole_coupling_size_MHz": 0.971, "highest_NQR_line_MHz": 0.291}, "Ru2": {"Vzz_1e21_V_per_m2": -0.13, "asymmetry": 0.0, "isotope": "101Ru", "quadrupole_coupling_size_MHz": 1.41, "highest_NQR_line_MHz": 0.424}, "Ru3": {"Vzz_1e21_V_per_m2": -0.38, "asymmetry": 0.0, "isotope": "101Ru", "quadrupole_coupling_size_MHz": 4.24, "highest_NQR_line_MHz": 1.27}}}, "ground_state": {"method": "r²SCAN", "program": "dft", "energy_above_hull_meV_per_atom": 9, "magnetic_order": "none"}, "notes_on_the_results": {"notes": ["In 10²¹ V/m², Vzz comes out as +0.05 (asymmetry 0.00) at Zr2. That isn't given as a value, since it changes much with the k-points.", "At Sc, a coarser mesh of k-points changes the gradient by 26%.", "At Zr1, Ru1, Ru2 and Ru3, a coarser mesh of k-points may change the gradient by up to a quarter, or by 0.04 × 10²¹ V/m² where it is small."]}, "run_times": {"this_property": ["r²SCAN single point with electric field gradients, 2 runs (10 atoms): 11 s (1,176 k-points) and 18 s (2,352 k-points) on 16 vCPUs (AMD EPYC)."]}}